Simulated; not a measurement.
{"formula": "Hf3SiO8", "space_group": "P-43m", "property": "lattice thermal conductivity", "of": {"temperature_K": 600}, "method": {"name": "the phonons' Boltzmann equation with three-phonon, four-phonon and isotope scattering, and wave-like tunnelling between branches, on forces from r²SCAN", "program": "The DFT code, phono3py 4.13 and FourPhonon 1.3, with our own scripts for the force constants", "known_error": "In our test of r²SCAN near 300 K on 44 crystals that are bonded in three dimensions, it lay typically 13% above single crystals' measured values and 50% above polycrystals', and one in ten was off by a factor of 2."}, "notes": ["The crystal is taken as perfectly ordered, and any mixing of its elements on one kind of site, as in a solid solution, would usually lower the conductivity, and greatly if their masses differ widely.", "The conductivity is a mean over directions, for the perfect lattice as it is at 0 K, whether or not that survives to this temperature.", "The force constants were fitted to the forces in 62 randomly displaced supercells, with Born charges found by perturbation theory with r²SCAN.", "The strongest bonds set the cubic forces' share, which says little of a loosely held atom.", "The carriers' medians are weighted by the heat that each mode carries, and that of the free path needn't be the product of the other two. These medians follow whichever modes still carry the heat, so more scattering can raise them.", "Branches are counted from the lowest at each wavevector.", "The phonons' mesh has 729 wavevectors, and a listed mode's share of the heat is that of all its equivalent wavevectors together. The modes nearest Γ also stand for the longer waves that the mesh misses, so their shares, and those of the lowest frequencies, depend on the mesh.", "Tunnelling between branches is in the conductivity, and is left out of the shares of the heat and of the medians. Tunnelling isn't calculated again for any figure in grains, with one isotope or without four-phonon scattering.", "The grains' walls are taken to scatter every phonon.", "Wavevectors q are in the reciprocal axes of the conventional cell.", "The values leave out spin–orbit coupling.", "The remaining notes are on the crystal's structure and ground state.", "The gap in r²SCAN is typically 20 to 30% too narrow, by our tests."], "values": {"conductivity_W_per_m_K": 3.4, "isotopically_pure_conductivity_W_per_m_K": 3.4, "conductivity_in_100_nm_grains_W_per_m_K": 2.9, "lattice_thermal_diffusivity_mm2_per_s": 0.95, "isochoric_heat_capacity_MJ_per_m3_K": 3.59, "heat_carriers": {"median_free_path_nm": 7.1, "median_speed_km_per_s": 2.9, "median_lifetime_ps": 2.5, "percent_of_heat_capacity_that_carries_half_the_heat": 1.3}, "frequency_below_which_heat_is_carried_cm-1": {"50%": 80, "90%": 381}, "percent_of_heat_by_frequency_cm-1": {"0 to 50": 29, "50 to 100": 30, "100 to 150": 18, "150 to 200": 5, "200 to 250": 1, "250 to 300": 2, "300 to 350": 2, "350 to 400": 3, "400 to 450": 3, "450 to 500": 1, "over 500": 5}, "percent_of_heat_by_branch": {"1": 17, "2": 22, "3": 20, "4": 6, "5": 5, "6": 10, "7 to 36": 21}, "modes_that_carry_the_most_heat": [{"branch": 3, "at": "q = (1/9, 0, 0)", "equivalent_wavevectors": 6, "frequency_cm-1": 50, "speed_km_per_s": 6.5, "lifetime_ps": 13, "percent_of_heat": 10.3}, {"branch": 1, "at": "q = (1/9, 1/9, 0)", "equivalent_wavevectors": 12, "frequency_cm-1": 35, "speed_km_per_s": 3.3, "lifetime_ps": 15, "percent_of_heat": 5.1}, {"branch": 2, "at": "q = (1/9, 1/9, 0)", "equivalent_wavevectors": 12, "frequency_cm-1": 37, "speed_km_per_s": 3.4, "lifetime_ps": 14, "percent_of_heat": 5.1}, {"branch": 3, "at": "q = (1/9, 1/9, 0)", "equivalent_wavevectors": 12, "frequency_cm-1": 65, "speed_km_per_s": 5.5, "lifetime_ps": 4.8, "percent_of_heat": 4.5}, {"branch": 2, "at": "q = (1/9, 0, 0)", "equivalent_wavevectors": 6, "frequency_cm-1": 22, "speed_km_per_s": 2.9, "lifetime_ps": 18, "percent_of_heat": 2.6}, {"branch": 1, "at": "q = (1/9, 0, 0)", "equivalent_wavevectors": 6, "frequency_cm-1": 22, "speed_km_per_s": 2.9, "lifetime_ps": 18, "percent_of_heat": 2.6}, {"branch": 2, "at": "q = (2/9, 1/9, 1/9)", "equivalent_wavevectors": 24, "frequency_cm-1": 61, "speed_km_per_s": 3.1, "lifetime_ps": 5.3, "percent_of_heat": 2.5}, {"branch": 1, "at": "q = (2/9, 1/9, 0)", "equivalent_wavevectors": 24, "frequency_cm-1": 52, "speed_km_per_s": 3.1, "lifetime_ps": 4.9, "percent_of_heat": 2.3}], "heat_capacity_weighted_anharmonic_linewidth_percent_of_frequency": 4.0, "cubic_forces_at_classical_thermal_displacements_percent_of_harmonic": 16, "four_phonon_percent_of_heat_carrying_phonons_scattering": 14, "tunnelling_percent_of_conductivity": 18}, "structure": {"cell": {"a": 4.999}, "sites": [["Hf", "3c", 0, 0.5, 0.5], ["Si", "1a", 0, 0, 0], ["O", "4e", 0.193, 0.193, 0.193], ["O", "4e", 0.6957, 0.6957, 0.6957]], "relaxed_in": "r²SCAN", "starting_structure": "a calculated one from the Alexandria database"}, "ground_state": {"method": "r²SCAN", "program": "dft", "energy_above_hull_meV_per_atom": 69, "magnetic_order": "none"}, "notes_on_the_results": {"notes": ["The conductivity would be 15% higher without four-phonon scattering, and unchanged in the relaxation-time approximation.", "Our own correction for the longest sound waves, which phono3py's mesh samples poorly, gives 11% of the conductivity.", "A separate calculation of its harmonic spectrum, by frozen waves, found no imaginary mode at its own wavevectors."]}, "run_times": {"this_property": ["Drawing of randomly displaced supercells: 2 s on 4 vCPUs (AMD EPYC).", "r²SCAN single point, 34 runs: from 9 s (48 atoms, 12 k-points) to 45 s (60 atoms, 12 k-points) on 16 vCPUs, summing to 11 min.", "r²SCAN single point, 32 runs: from 9 s (36 atoms, 2×2×2 k-mesh) to 66 s (60 atoms, 6 k-points) on 4 vCPUs (AMD EPYC), summing to 12 min.", "r²SCAN DFPT permittivity and Born charges with their ground state (12 atoms, 5×5×5 k-mesh, 6×6×6 k-mesh for the field's response in a reduced basis): 74 s on 4 vCPUs (AMD EPYC).", "phono3py and FourPhonon, phonon Boltzmann transport with three-phonon scattering and randomly sampled four-phonon processes, after a fit of force constants to given forces (12 atoms, 729 three-phonon q-points): 52 s on 16 vCPUs (Intel Xeon).", "Together these used 4.0 vCPU-hours."]}}